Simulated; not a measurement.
{"series": "The ions of GeEtX3, in the gas", "what_changes": "the ligand X", "about": "These values are gathered from the members' own records, and the series may have further members that aren't given here. A pair of members is compared in the methods that have both. The methods disagree on it if two put it in opposite orders, each by more than any stated margin, and it's otherwise too close to tell if one is within that margin. Signs are counted likewise. A percentage is null where the mean size is within the margin. Agreement between methods doesn't show that they're right.", "quantities": [{"quantity": "the vertical ionisation energy, in eV", "methods_and_checks": ["Single points in PySCF, in a triple-zeta basis with diffuse functions (quadruple zeta for CCSD(T)), on ωB97X-D3(BJ) structures, with a shared spin–orbit shift and, unless the value is vertical, zero-point energy. A member may never have been made. The check that follows covers only the members that are marked as within it. On 58 measured vertical ionisation energies of main-group molecules (all closed-shell, and mostly halides, hydrides and organics), ωB97M-V is off by a mean of 0.14 eV (1.3%), which passes the limit of 3% that was set beforehand, as do its trends."], "members": [{"member": "GeH3Et (X = H)", "ωB97M-V": 10.51, "PBE0-D3(BJ)": 10.36, "r²SCAN-D4": 10.25, "B2GP-PLYP-D3(BJ)": 10.52, "CCSD(T)": 10.64}, {"member": "GeMe3Et (X = Me)", "ωB97M-V": 9.61, "PBE0-D3(BJ)": 9.39, "r²SCAN-D4": 9.23, "B2GP-PLYP-D3(BJ)": 9.59, "CCSD(T)": 9.74}, {"member": "GeEtCl3 (X = Cl)", "ωB97M-V": 11.01, "PBE0-D3(BJ)": 10.68, "r²SCAN-D4": 10.43, "B2GP-PLYP-D3(BJ)": 10.97, "CCSD(T)": 11.14}], "agreement": {"margin": 0.05, "all methods": {"on_each_member's_sign": {"agree": 3, "disagree": 0}, "on_each_pair's_order": {"agree": 3, "disagree": 0}}, "PBE0-D3(BJ) against ωB97M-V": {"on_each_member's_sign": {"agree": 3, "disagree": 0}, "on_each_pair's_order": {"agree": 3, "disagree": 0}, "mean_difference": -0.233, "mean_absolute_difference_as_percent_of_the_mean_size": 2.2, "mean_absolute_difference_in_changes_between_members_as_percent_of_their_mean_size": 12.9}, "r²SCAN-D4 against ωB97M-V": {"on_each_member's_sign": {"agree": 3, "disagree": 0}, "on_each_pair's_order": {"agree": 3, "disagree": 0}, "mean_difference": -0.407, "mean_absolute_difference_as_percent_of_the_mean_size": 3.9, "mean_absolute_difference_in_changes_between_members_as_percent_of_their_mean_size": 22.9}, "B2GP-PLYP-D3(BJ) against ωB97M-V": {"on_each_member's_sign": {"agree": 3, "disagree": 0}, "on_each_pair's_order": {"agree": 3, "disagree": 0}, "mean_difference": -0.0167, "mean_absolute_difference_as_percent_of_the_mean_size": 0.2, "mean_absolute_difference_in_changes_between_members_as_percent_of_their_mean_size": 3.6}, "CCSD(T) against ωB97M-V": {"on_each_member's_sign": {"agree": 3, "disagree": 0}, "on_each_pair's_order": {"agree": 3, "disagree": 0}, "mean_difference": 0.13, "mean_absolute_difference_as_percent_of_the_mean_size": 1.3, "mean_absolute_difference_in_changes_between_members_as_percent_of_their_mean_size": 0.0}}}, {"quantity": "the adiabatic ionisation energy, in eV", "methods_and_checks": ["Single points in PySCF, in a triple-zeta basis with diffuse functions (quadruple zeta for CCSD(T)), on ωB97X-D3(BJ) structures, with a shared spin–orbit shift and, unless the value is vertical, zero-point energy. A member may never have been made. Each ion has the lowest form that any start reached. Other isomers weren't searched for, and may lie lower. The check that follows covers only the members that are marked as within it. On 34 measured adiabatic ionisation energies of main-group molecules (mostly small hydrides, halides and alkyls, and none of Ga, In, Sn or Zn), ωB97M-V is off by a mean of 0.16 eV (1.6%), which passes the limit of 3% that was set beforehand, as do its trends."], "members": [{"member": "GeH3Et (X = H)", "ωB97M-V": 9.38, "PBE0-D3(BJ)": 9.28, "r²SCAN-D4": 9.2, "B2GP-PLYP-D3(BJ)": 9.38, "CCSD(T)": 9.54}, {"member": "GeMe3Et (X = Me)", "ωB97M-V": 8.5, "PBE0-D3(BJ)": 8.36, "r²SCAN-D4": 8.25, "B2GP-PLYP-D3(BJ)": 8.5, "CCSD(T)": 8.66}, {"member": "GeEtCl3 (X = Cl)", "ωB97M-V": 10.14, "PBE0-D3(BJ)": 9.97, "r²SCAN-D4": 9.83, "B2GP-PLYP-D3(BJ)": 10.14, "CCSD(T)": 10.28}], "agreement": {"margin": 0.05, "all methods": {"on_each_member's_sign": {"agree": 3, "disagree": 0}, "on_each_pair's_order": {"agree": 3, "disagree": 0}}, "PBE0-D3(BJ) against ωB97M-V": {"on_each_member's_sign": {"agree": 3, "disagree": 0}, "on_each_pair's_order": {"agree": 3, "disagree": 0}, "mean_difference": -0.137, "mean_absolute_difference_as_percent_of_the_mean_size": 1.5, "mean_absolute_difference_in_changes_between_members_as_percent_of_their_mean_size": 4.3}, "r²SCAN-D4 against ωB97M-V": {"on_each_member's_sign": {"agree": 3, "disagree": 0}, "on_each_pair's_order": {"agree": 3, "disagree": 0}, "mean_difference": -0.247, "mean_absolute_difference_as_percent_of_the_mean_size": 2.6, "mean_absolute_difference_in_changes_between_members_as_percent_of_their_mean_size": 7.9}, "B2GP-PLYP-D3(BJ) against ωB97M-V": {"on_each_member's_sign": {"agree": 3, "disagree": 0}, "on_each_pair's_order": {"agree": 3, "disagree": 0}, "mean_difference": 0.0, "mean_absolute_difference_as_percent_of_the_mean_size": 0.0, "mean_absolute_difference_in_changes_between_members_as_percent_of_their_mean_size": 0.0}, "CCSD(T) against ωB97M-V": {"on_each_member's_sign": {"agree": 3, "disagree": 0}, "on_each_pair's_order": {"agree": 3, "disagree": 0}, "mean_difference": 0.153, "mean_absolute_difference_as_percent_of_the_mean_size": 1.6, "mean_absolute_difference_in_changes_between_members_as_percent_of_their_mean_size": 1.2}}}, {"quantity": "the peak of the total cross section for ionisation by electrons, in Å²", "methods_and_checks": ["The binary-encounter-Bethe (BEB) model, on PySCF's Hartree–Fock orbitals with its threshold moved to DFT's ionisation energy, or on G₀W₀'s levels from ωB97X-D3(BJ). Both have core potentials beyond Ne. On 13 measured peak cross sections of main-group molecules (etchants, CO2 and halides of Si, Ga, Ge and Sn), BEB on Hartree–Fock's levels is off by a mean of 1.54 Å² (20.6%), and it misses the limits that were set beforehand (20% in values, 50% in their differences, and 85% of those with the right sign). On those 13, BEB on G₀W₀'s levels is off by 22.7%, and misses the limits too. On 7 more (alcohols, oxides of nitrogen and C2H2), which are too few to judge, the two are off by 12.5% and 20.6%, or 16.1% and 19.5% with a rough value for SiMe4."], "members": [{"member": "GeH3Et (X = H)", "BEB on Hartree–Fock's levels": 10.1, "BEB on G₀W₀'s levels": 10.9}, {"member": "GeMe3Et (X = Me)", "BEB on Hartree–Fock's levels": 17.9, "BEB on G₀W₀'s levels": 19.8}, {"member": "GeEtCl3 (X = Cl)", "BEB on Hartree–Fock's levels": 16.9, "BEB on G₀W₀'s levels": 18.9}], "agreement": {"BEB on G₀W₀'s levels against BEB on Hartree–Fock's levels": {"on_each_member's_sign": {"agree": 3, "disagree": 0}, "on_each_pair's_order": {"agree": 3, "disagree": 0}, "mean_difference": 1.57, "mean_absolute_difference_as_percent_of_the_mean_size": 10.5, "mean_absolute_difference_in_changes_between_members_as_percent_of_their_mean_size": 15.4}}}, {"quantity": "the mean static electronic polarisability, in Å³", "methods_and_checks": ["ωB97M-V without its VV10 term, in PySCF, with all electrons in x2c-TZVPPall and diffuse functions. The polarisability is the electronic part alone, from the dipole in small static fields. The check that follows covers only the members that are marked as within it. On 16 measured polarisabilities (of hydrides, halides, three metallocenes and OsO4), ωB97M-V is off by a mean of 0.31 Å³ (3.6%), which passes the limit of 6% that was set beforehand, as do its trends."], "members": [{"member": "GeH3Et (X = H)", "ωB97M-V": 8.84}, {"member": "GeMe3Et (X = Me)", "ωB97M-V": 14.1}, {"member": "GeEtCl3 (X = Cl)", "ωB97M-V": 14.3}]}]}